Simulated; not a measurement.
{"formula": "CoNi9Ga2", "space_group": "P4/mmm", "property": "electric field gradients and quadrupole couplings", "method": {"name": "r²SCAN", "program": "our DFT code", "known_error": "In our tests on 74 crystals, none a known magnet or with a U, 83 quadrupole couplings lay typically 10% from the measured ones, but small ones can be far off, and in four salts with nearly degenerate d orbitals Fe's Mössbauer splittings were mostly 1.6 to 3 times too large."}, "notes": ["The gradients are for atoms at rest. Vzz is the tensor's principal value of largest size. A coupling is the size of eQVzz/h, for the isotope's tabulated quadrupole moment Q (Stone, IAEA, INDC(NDS)-0833, 2021). A site's number counts its element's sites in the structure's order.", "The gradient at Ni1, Ni2, Ni3 and Ni4 is less sure than the known error says. In our repeats of gradients over 0.3 × 10²¹ V/m² that passed our other checks, our DFT code's and VASP's sizes differed by over a quarter at 17 of 48 sites of Ni and 12 of 44 of Ir, against 4% of all others.", "The gradients are those of the magnetic state, whose order, uneven filling of the orbitals or slight distortion can give a site a gradient or an asymmetry that the structure's symmetry forbids. Where it makes a site's atoms differ, the largest is given. An NQR line leaves out the hyperfine field of that order, which would split it.", "The remaining notes are on the crystal's structure and ground state.", "r²SCAN puts the magnetic metals Cr, Fe and Co too low in energy beside many of their compounds, so one that has been made can seem unstable, most of all where that element is among its competing phases.", "r²SCAN can give a metal moments that are too large, or that the real one lacks, and can choose the wrong order."], "caution": "Some of these results are doubtful; see the notes after them.", "structure": {"cell": {"a": 3.518, "c": 10.597}, "sites": [["Co", "1a", 0, 0, 0], ["Ni", "1c", 0.5, 0.5, 0], ["Ni", "2e", 0, 0.5, 0.5], ["Ni", "2h", 0.5, 0.5, 0.3317], ["Ni", "4i", 0, 0.5, 0.1623], ["Ga", "2g", 0, 0, 0.3328]], "relaxed_in": "r²SCAN", "starting_structure": "a calculated one from the Alexandria database"}, "values": {"sites": {"Co": {"Vzz_1e21_V_per_m2": -3.6, "asymmetry": 0.0, "isotope": "59Co", "quadrupole_coupling_size_MHz": 36.6, "highest_NQR_line_MHz": 7.84}, "Ni1": {"Vzz_1e21_V_per_m2": -1.49, "asymmetry": 0.0, "isotope": "61Ni", "quadrupole_coupling_size_MHz": 5.84, "highest_NQR_line_MHz": 2.92}, "Ni2": {"Vzz_1e21_V_per_m2": -1.93, "asymmetry": 0.37, "isotope": "61Ni", "quadrupole_coupling_size_MHz": 7.56, "highest_NQR_line_MHz": 3.87}, "Ni3": {"Vzz_1e21_V_per_m2": -1.49, "asymmetry": 0.0, "isotope": "61Ni", "quadrupole_coupling_size_MHz": 5.85, "highest_NQR_line_MHz": 2.92}, "Ni4": {"Vzz_1e21_V_per_m2": -0.54, "asymmetry": 0.74, "isotope": "61Ni", "quadrupole_coupling_size_MHz": 2.13, "highest_NQR_line_MHz": 1.16}, "Ga": {"Vzz_1e21_V_per_m2": 0.04}}}, "ground_state": {"method": "r²SCAN", "program": "our DFT code", "energy_above_hull_meV_per_atom": 5, "magnetic_order": "ferromagnetic"}, "notes_on_the_results": {"notes": ["By Löwdin's projections, Ga's p orbital along the axis of Vzz holds 0.91 electrons, and the two across it 0.88 each on average. These counts move charge from anions to cations, so they compare only between sites with like neighbours, and to about 0.03 electron. In our tests an imbalance of under 0.2 electron followed the gradient poorly.", "At Co, Ni1, Ni2, Ni3 and Ni4, a coarser mesh of k-points may change the gradient by up to a quarter, or by 0.04 × 10²¹ V/m² where it is small.", "At Ga the asymmetry comes out as 0.00, with Vzz along c, and 69Ga's coupling and highest NQR line as 0.147 and 0.074 MHz. Only Vzz is given as a value, and it shows only that the gradient is near zero, since in a metal so small a one may be mostly the k-mesh's noise."]}, "run_times": {"this_property": ["Our DFT code, r²SCAN single point with electric field gradients, 2 runs (12 atoms, spin-polarised): 51 s (726 k-points) and 96 s (1,352 k-points) on 16 vCPUs (AMD EPYC).", "Our DFT code, r²SCAN single point (12 atoms, 726 k-points, spin-polarised): 74 s on 16 vCPUs (AMD EPYC).", "Together these used 59 vCPU-minutes."]}}